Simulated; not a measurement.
{"formula": "TiV2O7", "space_group": "Pa-3", "property": "elastic stiffness", "method": {"name": "r²SCAN, from the stresses under strains of about 1% with the atoms relaxed, at 0 K", "program": "dft", "known_error": "In our tests of r²SCAN on semiconductors and insulators without moments, the bulk modulus was typically 6% from the measured one (167 crystals), and the shear modulus 4%, mostly too high (57)."}, "notes": ["The constants are the independent ones, in Voigt's notation.", "The first three moduli are a polycrystal's, as Hill's means of Reuss's and Voigt's bounds, and they give the sound speeds and the Debye temperature. The hydrostatic bulk modulus is a single crystal's, in the limit of zero pressure. The minimum conductivity is Cahill's estimate of what vibrations alone would carry in the same solid fully disordered, at high temperature, and isn't the crystal's.", "An elastically stable crystal can still have unstable vibrations.", "The remaining notes are on the crystal's structure and ground state.", "In our tests on thirteen oxides of pentavalent V, the gap in r²SCAN was from 13% narrower than the measured one to 30% wider, and more often wider."], "values": {"bulk_modulus_GPa": 67.8, "shear_modulus_GPa": 38.6, "young_modulus_GPa": 97.4, "poisson_ratio": 0.26, "elastically_stable": true, "elastic_constants_GPa": {"C11": 135, "C12": 34.1, "C44": 32.2}, "density_g_per_cm3": 2.77, "hydrostatic_bulk_modulus_GPa": 67.8, "bulk_modulus_bounds_GPa": [67.8, 67.8], "shear_modulus_bounds_GPa": [37.7, 39.5], "universal_anisotropy_index": 0.24, "bulk_over_shear_modulus": 1.75, "young_moduli_along_x_y_z_GPa": [121, 121, 121], "linear_compressibilities_along_x_y_z_per_TPa": [4.92, 4.92, 4.92], "longitudinal_sound_speed_km_per_s": 6.57, "transverse_sound_speed_km_per_s": 3.74, "mean_sound_speed_km_per_s": 4.15, "debye_temperature_K": 494, "minimum_lattice_thermal_conductivity_W_per_m_K": 1.2}, "structure": {"cell": {"a": 8.566}, "sites": [["Ti", "4a", 0, 0, 0], ["V", "8c", 0.3812, 0.3812, 0.3812], ["O", "4b", 0.5, 0.5, 0.5], ["O", "24d", 0.0643, 0.6933, 0.4013]], "relaxed_in": "r²SCAN", "starting_structure": "a calculated one from the Materials Project"}, "ground_state": {"method": "r²SCAN", "program": "dft", "energy_above_hull_meV_per_atom": 0, "magnetic_order": "none"}, "run_times": {"this_property": ["r²SCAN relaxation in a fixed cell for the elastic constants, 3 runs (40 atoms, 32 k-points): from 17 s (4 steps) to 47 s (6 steps) on 16 vCPUs (AMD EPYC), summing to 97 s."]}}